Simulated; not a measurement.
{"formula": "SrLa5Zn6", "space_group": "Cmmm", "property": "electric field gradients and quadrupole couplings", "method": {"name": "r²SCAN", "program": "dft", "known_error": "In our tests on 74 crystals, none a known magnet or with a U, 83 quadrupole couplings lay typically 10% from the measured ones, but small ones can be far off, and in four salts with nearly degenerate d orbitals Fe's Mössbauer splittings were mostly 1.6 to 3 times too large."}, "notes": ["The gradients are for atoms at rest. Vzz is the tensor's principal value of largest size. A coupling is the size of eQVzz/h, for the isotope's tabulated quadrupole moment Q (Stone, IAEA, INDC(NDS)-0833, 2021). A site's number counts its element's sites in the structure's order.", "The gradients are those of the magnetic state, whose order, uneven filling of the orbitals or slight distortion can give a site a gradient or an asymmetry that the structure's symmetry forbids. Where it makes a site's atoms differ, the largest is given. An NQR line leaves out the hyperfine field of that order, which would split it."], "caution": "Some of these results are doubtful; see the notes after them.", "structure": {"cell": {"a": 5.342, "b": 16.015, "c": 7.529}, "sites": [["Sr", "2a", 0, 0, 0], ["La", "2d", 0, 0, 0.5], ["La", "4i", 0, 0.3362, 0], ["La", "4j", 0, 0.3322, 0.5], ["Zn", "4l", 0, 0.5, 0.2613], ["Zn", "8n", 0, 0.1706, 0.2501]], "relaxed_in": "r²SCAN", "starting_structure": "a calculated one from the Alexandria database"}, "values": {"sites": {"Sr": {"Vzz_1e21_V_per_m2": -0.55, "asymmetry": 0.76, "isotope": "87Sr", "quadrupole_coupling_size_MHz": 4.09, "highest_NQR_line_MHz": 0.648}, "La1": {"Vzz_1e21_V_per_m2": 3.27, "asymmetry": 0.09, "Vzz_axis": "along c", "isotope": "139La", "quadrupole_coupling_size_MHz": 16.3, "highest_NQR_line_MHz": 3.49}, "La2": {"Vzz_1e21_V_per_m2": -0.47, "asymmetry": 0.85, "Vzz_axis": "along c", "isotope": "139La", "quadrupole_coupling_size_MHz": 2.32, "highest_NQR_line_MHz": 0.458}, "La3": {"Vzz_1e21_V_per_m2": -0.7, "asymmetry": 0.49, "Vzz_axis": "along a", "isotope": "139La", "quadrupole_coupling_size_MHz": 3.51, "highest_NQR_line_MHz": 0.733}, "Zn1": {"Vzz_1e21_V_per_m2": null}, "Zn2": {"Vzz_1e21_V_per_m2": 0.84, "asymmetry": 0.42, "isotope": "67Zn", "quadrupole_coupling_size_MHz": 2.47, "highest_NQR_line_MHz": 0.718}}}, "ground_state": {"method": "r²SCAN", "program": "dft", "energy_above_hull_meV_per_atom": 22, "magnetic_order": "ferromagnetic", "kind_of_order_is_decided_in_this_method": false}, "notes_on_the_results": {"notes": ["In 10²¹ V/m², Vzz comes out as −0.38 (asymmetry 0.83) at Zn1. That isn't given as a value, since it changes much with the k-points.", "At Sr and Zn2, a coarser mesh of k-points may change the gradient by up to a quarter, or by 0.04 × 10²¹ V/m² where it is small.", "Where the asymmetry is near 1, Vzz's sign and axis say little.", "The remaining notes are on the crystal's structure and ground state.", "The magnetic order is undecided, since the lowest states are too close to rank with confidence. DFT often gives a metal weak moments that the real one lacks, so this one's may not be real."]}, "run_times": {"this_property": ["r²SCAN single point with electric field gradients, 2 runs (12 atoms, spin-polarised): 60 s (270 k-points) and 1.7 min (576 k-points) on 16 vCPUs (AMD EPYC)."]}}